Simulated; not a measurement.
{"formula": "SrPdGe2Si", "space_group": "I4mm", "property": "surface energy and work function", "of": {"face": "(0 0 1)", "terminations": ["Sr, with Si at 1.05 Å beneath it as cut", "Pd, with 2 Ge at 1.22 Å beneath it as cut"]}, "method": {"name": "r²SCAN on a slab", "program": "dft", "known_error": "In our r²SCAN tests, work functions were 0.2 eV too low on average and up to 0.7 (37 faces of 16 crystals), and five elements' mean surface energies within 21% of measurement; compounds' are untested."}, "notes": ["The surface stress is rough: in our test on one face of a metal, it went from 0.8 to 1.9 N/m with the mesh and the thickness.", "The cut breaks 20.3 Sr–Ge (3.40 Å), 20.3 Sr–Pd (3.42 Å) and 5.1 Pd–Si (2.41 Å) bonds per nm², for the two new faces together.", "The slab's two sides differ, so its energy and stress are their means, and any pair of numbers is in the order of the terminations.", "The slab is bare and stoichiometric. A learned potential (PET-OMat) chose its cut and starting positions, from which r²SCAN relaxed it, with its middle held. A reconstruction may have been missed, and no other thickness was tried."], "caution": "Some of these results are doubtful; see the notes after them.", "structure": {"cell": {"a": 4.436, "c": 10.106}, "sites": [["Sr", "2a", 0, 0, 0], ["Pd", "2a", 0, 0, 0.3657], ["Ge", "4b", 0, 0.5, 0.245], ["Si", "2a", 0, 0, 0.6043]], "relaxed_in": "r²SCAN", "starting_structure": "a calculated one from the Open Quantum Materials Database", "slab": {"atoms": 15, "thickness_A": 15.2, "surface_cell": {"a": 4.44, "b": 4.44, "gamma": 90.0}}}, "values": {"mean_surface_energy_J_per_m2": 1.11, "work_function_eV": [2.28, 4.51], "mean_tensile_surface_stress_averaged_over_directions_N_per_m": 0.2, "outer_atoms_move_out_from_slab_middle_A": [{"Sr": -0.19}, {"Pd": -0.12}]}, "ground_state": {"method": "r²SCAN", "program": "dft", "energy_above_hull_meV_per_atom": 13, "magnetic_order": "none"}, "notes_on_the_results": {"notes": ["The final run, on a finer mesh than the relaxation's, leaves forces of up to 0.08 eV/Å, so the moves are rough.", "Another cut of this face gives 1.17 J/m², as the mean of its two sides."]}, "run_times": {"this_property": ["The learned potential PET-OMat, first guess at the structure, which DFT may not use (5 atoms): 8 s on 4 vCPUs (AMD EPYC).", "The learned potential PET-OMat, screening and relaxations of candidate slabs, 3 runs (at most 112 atoms): from 23 s (1 face) to 3.1 min (12 faces) on 16 vCPUs, summing to 4.0 min.", "r²SCAN relaxation in a fixed cell, 5 runs (cell with vacuum): from 36 s (15 atoms, 81 k-points, 5 steps) to 2.5 min (40 atoms, 35 k-points, 5 steps) on 16 vCPUs (Intel Xeon), summing to 8.1 min.", "r²SCAN single point, 6 runs: from 32 s (10 atoms, 1,183 k-points) to 2.9 min (40 atoms, 70 k-points, cell with vacuum) on 16 vCPUs (Intel Xeon), summing to 10 min.", "r²SCAN single point, 4 runs: from 25 s (5 atoms, 13×13×13 k-mesh) to 1.8 min (5 atoms, 2,704 k-points) on 4 vCPUs (Intel Xeon), summing to 4.3 min.", "Together these used 6.3 vCPU-hours.", "These runs were for 5 cuts of its faces together."]}}